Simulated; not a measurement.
{"formula": "KHfON", "space_group": "Pca2_1", "property": "spin–orbit splittings at the band edges", "method": {"name": "r²SCAN with spin–orbit coupling", "program": "dft", "known_error": "In our tests on 11 semiconductors with no atom heavier than tellurium, r²SCAN's split-off energies were typically 5% under the measured ones (in Carrier and Wei, arXiv:cond-mat/0403409), while its gaps are usually too narrow, and its spin splittings have had only one test against measurement (Sakano et al., arXiv:1205.3005)."}, "notes": ["The bands, and so the gap, were made self-consistent with spin–orbit coupling, with no atom moved.", "The remaining notes are on the crystal's structure and ground state.", "The gap in r²SCAN is typically 20 to 30% too narrow, by our tests."], "values": {"r²SCAN_gap_without_the_coupling_eV": 3.56, "r²SCAN_gap_with_the_coupling_eV": 3.56, "valence_top_at": "Γ", "conduction_bottom_at": "Γ", "valence_spin_splitting_meV": 0, "valence_spin_splitting_coefficient_α_eV_Å": "under 0.05", "conduction_spin_splitting_meV": 0, "conduction_spin_splitting_coefficient_α_eV_Å": "under 0.05"}, "structure": {"cell": {"a": 6.402, "b": 8.356, "c": 5.603}, "sites": [["K", "4a", 0.0733, 0.1286, 0], ["Hf", "4a", 0.087, 0.6032, 0.0301], ["O", "4a", 0.0067, 0.1826, 0.4839], ["N", "4a", 0.1188, 0.5638, 0.391]], "relaxed_in": "r²SCAN", "starting_structure": "a calculated one from the Open Quantum Materials Database"}, "ground_state": {"method": "r²SCAN", "program": "dft", "energy_above_hull_meV_per_atom": 74, "magnetic_order": "none"}, "notes_on_the_results": {"notes": ["Without the coupling, neither edge is a threefold level that lies clear of the other bands, so no split-off energy is given.", "Spins at the valence edge: the band's two branches lie within 1 meV of each other. Near Γ they have no splitting that is linear in k, or one with a coefficient under 0.05 eV Å. The fit gives about 0.007, which is too small to be resolved here.", "Spins at the conduction edge: the band's two branches lie within 1 meV of each other. Near Γ they have no splitting that is linear in k, or one with a coefficient under 0.05 eV Å. The fit gives about 0.026, which is too small to be resolved here."]}, "run_times": {"this_property": ["r²SCAN+SOC single point with band energies (16 atoms, 36 k-points, with a search for the band edges over many further k-points): 1.8 min on 16 vCPUs (Intel Xeon)."]}}